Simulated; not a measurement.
{"formula": "ScMnRhPt", "space_group": "F-43m", "property": "Bader charges", "method": {"name": "r²SCAN, with Bader's analysis of the density", "program": "our DFT code", "known_error": "In our tests on over 100 crystals, our DFT code's and VASP's mean charges of an element differed by 0.01 e in the median, and by about 0.3 e at most, in perchlorates, where our DFT code's match a calculation with all the electrons."}, "notes": ["A Bader charge is not an oxidation state: in a salt it's usually smaller, and in an alloy it also counts how the atoms share the space.", "Our own script averages the atoms' charges, and gives any maximum of the density on a bond between two like atoms of a non-metal or metalloid to those atoms.", "Electrons between the atoms, as in an electride, count as an atom's unless the density has a maximum there.", "The values leave out spin–orbit coupling.", "The remaining notes are on the crystal's structure and ground state.", "r²SCAN can give a metal moments that are too large, or that the real one lacks, and can choose the wrong order."], "structure": {"cell": {"a": 6.319}, "sites": [["Sc", "4a", 0, 0, 0], ["Mn", "4b", 0.5, 0.5, 0.5], ["Rh", "4c", 0.25, 0.25, 0.25], ["Pt", "4d", 0.75, 0.75, 0.75]], "relaxed_in": "r²SCAN", "starting_structure": "a calculated one from the Alexandria database"}, "values": {"mean_charges_e": {"Sc": 1.65, "Mn": 0.82, "Rh": -0.94, "Pt": -1.52}, "mean_basin_volumes_Å3": {"Sc": 9.4, "Mn": 11.4, "Rh": 19.5, "Pt": 22.8}}, "ground_state": {"method": "r²SCAN", "program": "our DFT code", "energy_above_hull_meV_per_atom": 14, "magnetic_order": "ferromagnetic"}, "run_times": {"this_property": ["Our DFT code, r²SCAN single point with Bader charges (4 atoms, 15×15×15 k-mesh, spin-polarised): 53 s on 4 vCPUs (AMD EPYC)."]}}